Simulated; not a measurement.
{"fragment": "SiBr2", "formula": "SiBr2", "face": "Mo(111)", "about": "Part of a network of reactions for the thermal atomic layer deposition of Mo on itself. The slab was cut from the crystal at rev-vdW-DF2's lattice (a = 3.149 Å), and is 9.7 Å thick, with its lowest 50% of atoms held. In rev-vdW-DF2 its surface energy is 8% above that of the lowest face that was tried, (110). In rev-vdW-DF2's tests of this slab with Cl, CO and an adatom, a finer k-mesh than the energies' moved an energy of adsorption by up to 0.03 eV (1.5%), a wider cell (where the site was the same) by 0.010 eV (0.6%), and more held layers by 0.06 eV (3.7%), where the percentages are of those energies' mean size.", "method": "Plane-wave PAW DFT. rev-vdW-DF2 made the structures and vibrations, from starts that learned potentials proposed, and r²SCAN+rVV10, optB88-vdW and RPBE are single points on those structures. optB88-vdW is close kin to rev-vdW-DF2, so their agreement shows little, and RPBE has no dispersion, so it binds large fragments too weakly. A star marks what is adsorbed. Each fragment is alone in its cell on a clean face, where a film that grows is crowded and rough. Energies are electronic, with no zero-point energy unless they say so. The slab is Mo84, with its lowest 42 atoms held, in a cell of 1.20 nm² by 25 Å, with a dipole correction. Its k-mesh is 2×2 shifted for structures and 3×3 shifted for energies, which are extrapolated from a Gaussian smearing of 0.2 eV. Each energy had a search for lower electronic states. rev-vdW-DF2's also tested for a magnet, and the other methods have spin only where it found one. Free molecules and solids were relaxed in rev-vdW-DF2 too, in cells and meshes of their own, and each method has one cutoff for them and the slab. Atoms count as bonded within 1.22 times the sum of their covalent radii plus 0.1 Å, and hollows of different stacking aren't told apart. Wavenumbers are with the slab held still, so by the reduced mass the stretch of a bond to one of its atoms is too low, by up to about half where that atom is much the lighter.", "search": "The learned potential PET-MAD relaxed 112 starts, which were made by docking it at random sites. It then tried 64 changes to the lowest. Another learned potential relaxed 144 more starts. DFT relaxed 1 of the proposed structures.", "known_errors": ["Against 9 binding energies of H, O and small molecules on Ru, Rh and Ir, derived from measurements, the mean absolute error was 0.33 eV (29% of the mean size) in rev-vdW-DF2, 0.49 (43%) in r²SCAN+rVV10, 0.33 (29%) in optB88-vdW and 0.29 (25%) in RPBE. In rev-vdW-DF2, all of them were too strong. RPBE's error is mostly that of NH₃ and two alkanes, which it binds too weakly or not at all. In rev-vdW-DF2, 7 differences between them of over 0.2 eV (0.61 on average) were 25% off, and 100% had the right sign. So rev-vdW-DF2 missed our pass mark (0.2 eV and 25%, with differences under 50% off and 85% right in sign). Trends between faces are barely tested. No measured case had a halogen, a precursor or a large ligand, or was on Mo or a compound.", "A random 75 early fragments were searched again, about three times as hard and from another seed. In rev-vdW-DF2 that found a state over 0.1 eV lower (3% of a mean formation energy) in 6 of them, by at most 0.8 eV. The larger ones among them had had about 50 to 65 starts on PET-MAD, where later ones have 112."], "first_starts_that_became_something_else_on_PET-MAD": {"2 Br* + Si*": 104}, "adsorption_energy_eV": {"reaction": "SiBr2(g) → SiBr2*", "rev-vdW-DF2": -3.71, "r²SCAN+rVV10": -4.16, "optB88-vdW": -3.7, "RPBE": -2.84, "range": "1.32 eV, 37% of their mean size (0.46 eV without RPBE)", "signs": "agree"}, "formation_energy_eV": {"reaction": "2 HBr(g) + SiH4(g) → SiBr2* + 3 H2(g)", "rev-vdW-DF2": -3.93, "r²SCAN+rVV10": -4.1, "optB88-vdW": -3.97, "RPBE": -2.98, "range": "1.12 eV, 30% of their mean size (0.17 eV without RPBE)", "signs": "agree"}, "desorption": {"about": "Whole, by detailed balance with an ideal gas, assuming that every collision sticks with no barrier, on 15 sites a nm². It may react sooner. The adsorbate's atoms vibrate harmonically on a rigid slab, with imaginary modes and those under 50 cm⁻¹ raised to that, which understates the entropy of what is loosely bound.", "°C": [200, 300, 400], "rev-vdW-DF2_zero_point_change_on_adsorbing_eV": 0.02, "free_energy_of_adsorption_at_10_Pa_eV": {"rev-vdW-DF2": [-2.4, -2.14, -1.89], "r²SCAN+rVV10": [-2.85, -2.59, -2.33], "optB88-vdW": [-2.39, -2.13, -1.88], "RPBE": [-1.54, -1.28, -1.02]}, "log10_rate_constant_per_s": {"rev-vdW-DF2": [-21.8, -15.1, -10.4], "r²SCAN+rVV10": [-26.6, -19.0, -13.8], "optB88-vdW": [-21.7, -15.0, -10.4], "RPBE": [-12.6, -7.5, -4.0], "range": [14.0, 11.5, 9.8], "range_without_RPBE": [4.9, 4.0, 3.4]}}, "in_rev-vdW-DF2": {"bonded": "Br to 1 Mo (×2); Si to 3 Mo", "bonds_to_the_slab_Å": {"Br1–Mo(s)": [2.63], "Si2–Mo(s)": [2.44, 2.59, 3.19], "Br3–Mo(s)": [2.63]}, "own_bonds_Å": {"Br1–Si2": 2.51, "Si2–Br3": 2.51}, "bader_charge_e": -0.68, "bader_charges_e": {"Br1": -0.53, "Si2": 0.38, "Br3": -0.53}, "work_function_eV": {"clean": 4.27, "with_it": 4.49}, "d_band_centre_of_the_bonded_atoms_when_clean_eV": -0.12, "largest_move_of_a_slab_atom_Å": 0.13, "wavenumbers_cm-1": "22 43 49 77 106 138 199 240 303", "structure_Å": "Br1 0.00 0.00 2.67; Si2 -0.63 2.18 1.59; Br3 -2.87 2.49 2.67; Mo(s) -0.15 -0.63 0.12; Mo(s) -1.00 1.73 -0.78; Mo(s) 0.76 3.77 0.10; Mo(s) -3.47 2.23 0.12"}, "run_times": ["a search for a fragment's poses with the learned potential PET-MAD (87 atoms): 690 s on 16 vCPUs (Intel Xeon).", "relaxations with a learned potential, and not DFT (87 atoms): 28 s on one shared H100.", "rev-vdW-DF2 relaxation of a slab, 2 runs (84 to 87 atoms): 71 to 116 s each on 16 vCPUs (AMD EPYC, Intel Xeon).", "rev-vdW-DF2 single point on a slab, with a search for lower electronic states, 3 runs (84 to 87 atoms): 55 to 975 s each on 16 vCPUs (AMD EPYC, Intel Xeon).", "r²SCAN+rVV10 single point on a slab, with a search for lower electronic states, 2 runs (84 to 87 atoms): 183 to 367 s each on 16 vCPUs (AMD EPYC, Intel Xeon).", "optB88-vdW single point on a slab, with a search for lower electronic states, 2 runs (84 to 87 atoms): 81 to 171 s each on 16 vCPUs (AMD EPYC, Intel Xeon).", "RPBE single point on a slab, with a search for lower electronic states, 2 runs (84 to 87 atoms): 71 to 168 s each on 16 vCPUs (AMD EPYC, Intel Xeon).", "rev-vdW-DF2 force constants of an adsorbate by finite differences in the DFT code (87 atoms): 906 s on 16 vCPUs (Intel Xeon)."]}